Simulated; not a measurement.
{"formula": "C17H14Cl2O3", "space_group": "P-1", "property": "band gap", "method": {"name": "HSE06, without phonons or spin–orbit coupling, but for the values that name the coupling", "program": "dft", "known_error": ""}, "notes": ["HSE06's band edges were sought on its k-mesh, at points where the ground state's bands lie at or near their edges, and where its own levels pointed to a narrower gap. So a place that symmetry doesn't fix is usually taken from those bands, and is only rough.", "Coordinates of k are in the reciprocal axes of the conventional cell."], "structure": {"cell": {"a": 3.757, "b": 12.13, "c": 16.697, "alpha": 70.47, "beta": 84.27, "gamma": 86.93}, "sites": [["C", "2i", 0.0149, 0.3255, 0.3124], ["C", "2i", 0.0191, 0.1703, 0.0661], ["C", "2i", 0.0345, 0.3189, 0.3964], ["C", "2i", 0.0536, 0.9605, 0.14], ["C", "2i", 0.1133, 0.4288, 0.2488], ["C", "2i", 0.1378, 0.7438, 0.201], ["C", "2i", 0.1322, 0.0587, 0.0684], ["C", "2i", 0.1453, 0.0231, 0.7884], ["C", "2i", 0.1556, 0.4109, 0.4175], ["C", "2i", 0.1774, 0.8142, 0.8633], ["C", "2i", 0.1867, 0.8479, 0.1383], ["C", "2i", 0.2205, 0.5262, 0.2664], ["C", "2i", 0.2178, 0.6102, 0.9316], ["C", "2i", 0.2439, 0.5139, 0.352], ["C", "2i", 0.2579, 0.9126, 0.7895], ["C", "2i", 0.2896, 0.6356, 0.1918], ["C", "2i", 0.4625, 0.0167, 0.3511], ["H", "2i", 0.0227, 0.2625, 0.7402], ["H", "2i", 0.0725, 0.3986, 0.0564], ["H", "2i", 0.0818, 0.7466, 0.7031], ["H", "2i", 0.084, 0.2439, 0.009], ["H", "2i", 0.0983, 0.4372, 0.1827], ["H", "2i", 0.1786, 0.4032, 0.4831], ["H", "2i", 0.2118, 0.0981, 0.7325], ["H", "2i", 0.2814, 0.0471, 0.0129], ["H", "2i", 0.2991, 0.0279, 0.6194], ["H", "2i", 0.3241, 0.6173, 0.9884], ["H", "2i", 0.3363, 0.5355, 0.9156], ["H", "2i", 0.3466, 0.8466, 0.0807], ["H", "2i", 0.3059, 0.054, 0.3945], ["H", "2i", 0.3036, 0.9537, 0.3367], ["O", "2i", 0.3042, 0.7104, 0.8587], ["O", "2i", 0.4463, 0.8876, 0.7238], ["O", "2i", 0.451, 0.6283, 0.1256], ["Cl", "2i", 0.1014, 0.8075, 0.5217], ["Cl", "2i", 0.3968, 0.6262, 0.3824]], "relaxed_in": "r²SCAN+rVV10", "starting_structure": "a measured one from the Crystallography Open Database"}, "values": {"band_gap_eV": 2.72, "gap_type": "indirect, but nearly direct", "valence_top_at": "near k = (0.29, 0.44, 0)", "conduction_bottom_at": "zone-boundary point k = (0.5, 0, 0.5)", "least_direct_gap_eV": 2.74, "least_direct_gap_at": "zone-boundary point k = (0.5, 0.5, 0)", "band_gap_with_spin_orbit_eV": 2.73}, "ground_state": {"method": "r²SCAN+rVV10", "program": "dft", "energy_above_hull_meV_per_atom": 257, "band_gap_eV": 2.08, "magnetic_order": "none"}, "notes_on_the_results": {"notes": ["The gap with spin–orbit coupling is HSE06's, plus the 0.01 eV that the coupling adds to the gap in r²SCAN on this structure."]}, "run_times": {"this_property": ["HSE06 single point with band energies (72 atoms, 12 k-points, bands at 5 k-points): 61 s on 32 vCPUs (Intel Xeon).", "r²SCAN single point, 2 runs (72 atoms): 6 s (16 k-points) and 64 s (60 k-points) on 16 vCPUs.", "r²SCAN single point with band energies, 2 runs (72 atoms, 16 k-points): 18 s (bands at 45 k-points) and 26 s (bands at 69 k-points) on 16 vCPUs (AMD EPYC).", "r²SCAN+SOC single point with band energies (72 atoms, 16 k-points, with a search for the band edges over many further k-points): 47 s on 16 vCPUs (Intel Xeon).", "Together these used 75 vCPU-minutes.", "Of these, the runs added for a study of the band edges with spin–orbit coupling (methods run: r²SCAN, r²SCAN+SOC) used 43 vCPU-minutes.", "A calculation may also rest on runs that weren't added for it."]}}